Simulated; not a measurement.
{"formula": "Ca2VO4Cl", "space_group": "Pbcm", "property": "point defect", "of": {"defect": "Li on Ca's site", "site": ["Ca", "4d", 0.3603, 0.528, 0.25]}, "method": {"name": "r²SCAN supercell at one k-point, searched from several starting structures in PBEsol, corrected for its size, and set against HSE06's band edges", "program": "VASP 6.6.1, with our DFT code for the band edges and the permittivity, and pydefect 0.10.1 for the correction", "known_error": "Twenty-four acceptors' levels were 0.26 eV from measured ones on average, and mostly too deep, and localised holes were up to 0.8 eV too deep; formation energies were 0.5 eV off for Schottky and Frenkel pairs, nearly all in halides, and a like calculation of neutral oxygen vacancies was 0.8 eV off."}, "notes": ["Only the nearest neighbours are listed, so longer bonds may be left out. In such a compound of V, HSE06's gap may be too wide as well as too narrow, and the levels' depths err with it. The edges' error also passes into the formation energies of charged states, and of those with a shallow or localised carrier.", "The remaining notes are on the crystal's structure and ground state.", "In our tests on thirteen oxides of pentavalent V, the gap in r²SCAN was from 13% narrower than the measured one to 30% wider, and more often wider."], "caution": "Some of these results are doubtful; see the notes after them.", "structure": {"cell": {"a": 6.291, "b": 7.13, "c": 11.036}, "sites": [["Ca", "4c", 0.1207, 0.25, 0], ["Ca", "4d", 0.3603, 0.528, 0.25], ["V", "4c", 0.6258, 0.25, 0], ["O", "8e", 0.2107, 0.5651, 0.0286], ["O", "8e", 0.464, 0.231, 0.624], ["Cl", "4d", 0.0146, 0.808, 0.25]], "relaxed_in": "r²SCAN", "starting_structure": "a measured one from the Crystallography Open Database"}, "values": {"host_band_gap_eV": 4.93, "stable_charges": [0, -1], "further_charges_may_be_stable": true, "transition_levels": [{"charges": "0/-1", "above_valence_band_eV": 1.55, "below_conduction_band_eV": 3.38, "kind": "hole localised at the defect"}], "formation_energy_with_fermi_level_at_valence_band_top_eV": {"0": 1.82, "-1": 3.37}, "formation_energy_with_fermi_level_in_mid_gap_eV": 0.91, "growth_for_these_energies": {"favours_the_defect": "most", "chemical_potentials_from_elements_at_0_K_eV": {"Li": -3.11, "Ca": -6.17}, "in_equilibrium_with": ["Cl₂ gas at 1000 K and 1 bar", "solid Ca₅V₃O₁₂Cl from the Materials Project", "solid Li₃VO₄ from the Materials Project"]}, "unpaired_electrons": {"0": 1, "-1": 0}, "capture_of_a_carrier": {"charge_before": 0, "captures": "electron", "zero_phonon_line_eV": 3.38, "relaxation_energy_eV": 1.48, "mean_phonon_energy_meV": 34, "huang_rhys_factor": 43.0, "classical_barrier_to_nonradiative_capture_eV": 0.61, "emission_peak_if_radiative_eV": 1.9, "emission_width_at_300_K_eV": 0.7}}, "ground_state": {"method": "r²SCAN", "program": "our DFT code", "energy_above_hull_meV_per_atom": 0, "magnetic_order": "none"}, "notes_on_the_results": {"notes": ["Charges from +1 to −1 were calculated, in a supercell of 64 atoms whose images lie 9.5 Å apart. There, at one mean-value k-point, away from Γ, VASP relaxed ten defect structures with PBEsol, and then, with r²SCAN, the best at each charge that the defect held. A relaxation stops, often at its first step in the second functional, once it is predicted to gain under 4 meV more in the first or 8 meV in the second, and that gain is counted. One that runs out of steps may have up to 50 meV left. The size correction (after Kumagai and Oba) uses a static permittivity of 8.7 to 11.1 by axis. Of two sites it is on the one that is lowest at a charge of −1, by 0.11 eV in PBEsol. Its other charges were started only there, and on another site its levels may differ.", "Aligned by the mean electrostatic potential, HSE06's valence-band top lies 0.56 eV below r²SCAN's, and its conduction-band bottom 0.55 eV above r²SCAN's, whose gap is 3.82 eV with the supercell's settings. Unless it is said below, a deep level stays put while those edges move, so its depth changes by that edge's shift.", "At the level (0/−1) the hole is localised on a pair of Cl that were 3.60 Å apart. Its energy is taken from the orbital that it empties, in the distorted cell with that orbital filled, since r²SCAN would spread it out, and moves with the valence-band top from r²SCAN to HSE06. It isn't known whether the defect can turn positive, since no starting structure put a second hole into the first one's distortion.", "At a charge of −1, it has 2 O at 1.98 Å and 1 Cl at 2.80 Å, where Ca had 6 O at 2.40 to 2.63 Å and 2 Cl at 2.83 to 2.95 Å (of which 4 O are now 2.85 to 2.93 Å away and 1 Cl is now 3.54 Å away), and lies 0.6 Å off the site. At a charge of 0 the defect has the localised hole. It is shared by two Cl, which close from 3.60 to 2.71 Å and hold 48% of its orbital each.", "At a charge of 0 the defect can capture an electron from the conduction-band bottom, which frees 3.38 eV. The atoms then move, by 4.8 amu^½ Å in mass-weighted distance, and give 1.48 eV to phonons, so the emission peaks at 1.90 eV. Of that relaxation, 0.34 eV is the correction for the cell's size, mostly for the ions' polarisation beyond it. The motion and its forces are only those within the cell. By the forces that set off that motion, the phonons' mean energy is 34 meV, and so the Huang–Rhys factor is 43. That makes the band 0.53 eV wide at half its height in the cold, and 0.70 eV at 300 K. The two states' parabolas cross 0.61 eV up, which is the classical barrier to capture without light. Any error in HSE06's gap passes into these energies. Stiff modes rule the phonons' mean energy, so the Huang–Rhys factor is a lower bound. The electron is taken from its band's edge, though by this method it first traps itself in this crystal, by 1.01 eV, which would lower the zero-phonon line by as much. In our tests in GaN, this method's emission peaks were 0.15 to 0.9 eV too low.", "By this method a hole also traps itself in the perfect crystal, by 0.81 eV, so no more than the rest of its depth binds it to the defect.", "With the Fermi level at the valence-band top, the formation energy is 3.17 eV at a charge of +1. By these runs that charge is never stable, and in a larger cell the defect may not keep it.", "Cl₂ and O₂ are taken as no richer than at 1000 K and 1 bar, and all else is at 0 K. With the Fermi level less than 1.56 eV below the conduction-band bottom its energy is below zero, so it would form until it had pushed the Fermi level back."]}, "run_times": {"this_property": ["Our DFT code, r²SCAN single point (32 atoms, 24 k-points): 44 s on 4 vCPUs (Intel Xeon).", "Our DFT code, HSE06 single point with band energies (32 atoms, 12 k-points, bands at 1 k-point): 3.4 min on 16 vCPUs (Intel Xeon).", "Our DFT code, r²SCAN single point with band energies (32 atoms, 54 k-points, bands at 4 k-points): 11 s on 16 vCPUs (Intel Xeon).", "Our DFT code, r²SCAN DFPT Γ-point phonons, permittivity and Born charges with their ground state (32 atoms, 24 k-points, further k-points of its own for the field's response): 2.1 min on 16 vCPUs (Intel Xeon).", "pydefect, finite-size charge corrections, 17 runs: 2 to 3 s each on 4 vCPUs (AMD EPYC), summing to 44 s.", "Its runs, timed or not, include those on the perfect crystal, and any on an element, but not those behind its hull of competing phases."]}}